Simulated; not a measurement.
{"formula": "CaBiSbO6", "space_group": "P-31c", "property": "relaxed structure and formation energy", "method": {"name": "r²SCAN", "program": "dft", "known_error": "On oxides and halides in our tests, it missed measured formation enthalpies by 0.07 eV per atom and volumes by 1% on average. Its competing phases and elements may have used any of our builds. Put on one zero, their energies agreed within 0.13 meV per atom in nine of ten, but about one magnetic run in fifty ended in another state."}, "notes": ["A learned potential took the relaxation's first steps, and DFT finished it. No distortion of lower symmetry was looked for, except any that an order of spins or orbitals brings, so the crystal may be unstable against one.", "The values with spin–orbit coupling rest on a further run, with no atom moved. All the others leave it out. In our tests on four compounds of Pb, formation energies lay 0.12 eV per atom below measured enthalpies on average without the coupling, and 0.03 below with it.", "The hull is built from a list of measured and predicted phases of these elements, in the same method. Most of those were relaxed by a learned potential and then loosely by DFT, which in a few left the potential's cell as it was.", "Without spin–orbit coupling, which lowers free atoms of Tl, Pb, Bi and Po, the cohesive energy is too high.", "Our list of phases has no other structure of this formula, so none was compared.", "The gap in r²SCAN is typically 20 to 30% too narrow, by our tests."], "values": {"formation_energy_eV_per_atom": -1.77, "energy_above_hull_meV_per_atom": 40, "cohesive_energy_eV_per_atom": 4.43, "band_gap_eV": 2.21, "gap_is_direct": false, "least_direct_gap_eV": 2.34, "density_g_per_cm3": 6.13, "volume_Å3_per_atom": 14.04, "magnetic_order": "none", "formation_energy_with_spin_orbit_eV_per_atom": -1.715, "band_gap_with_spin_orbit_eV": 2.23, "least_direct_gap_with_spin_orbit_eV": 2.37, "dimensions_of_bonding": 3, "is_polar": false, "nearest_neighbours_Å": {"Sb–O": 2.0, "Bi–O": 2.11, "Ca–O": 2.41}, "neighbours": {"Ca": "6 O at 2.41 Å [CaO₆ octahedron]", "Bi": "6 O at 2.11 Å [BiO₆ octahedron, angles 79 to 95°]", "Sb": "6 O at 2.00 Å [SbO₆ octahedron, angles 84 to 93°]", "O": "1 Sb at 2.00 Å, 1 Bi at 2.11 Å (Sb–O–Bi 99°) and 1 Ca at 2.41 Å"}, "shortest_distances_of_other_pairs_Å": {"Bi–Sb": 3.12, "Ca–Bi": 4.0, "Ca–Sb": 4.0}, "lowest_mixture_of_other_formulas": [{"formula": "Ca2Sb2O7", "space_group": "Imma", "share_of_atoms": 0.611, "formation_energy_eV_per_atom": -2.36, "structure_is_from": "the Materials Project"}, {"formula": "BiO2", "space_group": "C2/c", "share_of_atoms": 0.333, "formation_energy_eV_per_atom": -1.1, "structure_is_from": "the Materials Project"}, {"formula": "O2", "space_group": "C2/m", "share_of_atoms": 0.056, "formation_energy_eV_per_atom": -0.028, "structure_is_from": "the Materials Project"}], "energy_above_that_mixture_meV_per_atom": 40}, "structure": {"cell": {"a": 5.399, "c": 10.014}, "sites": [["Ca", "2b", 0, 0, 0], ["Bi", "2c", "1/3", "2/3", 0.25], ["Sb", "2d", "2/3", "1/3", 0.25], ["O", "12i", 0.0154, 0.3719, 0.6386]], "relaxed_in": "r²SCAN", "before_relaxation": {"source": "a calculated one from the Alexandria database", "space_group": "P-31c", "cell": {"a": 5.471, "c": 10.176}, "sites": [["Ca", "2b", 0, 0, 0], ["Bi", "2c", "1/3", "2/3", 0.25], ["Sb", "2d", "2/3", "1/3", 0.25], ["O", "12i", 0.017, 0.3725, 0.638]]}}, "notes_on_the_results": {"notes": ["Through its 6 O, Ca shares corners with 6 Bi and 6 Sb. Through its 6 O, Bi shares edges with 3 Sb, and corners with 6 Ca. Through its 6 O, Sb shares edges with 3 Bi, and corners with 6 Ca.", "The formation energy is relative to fcc Ca, rhombohedral Bi, rhombohedral Sb and O₂ molecules.", "No moments survive from a start with parallel spins.", "The band gap is indirect, from a point near k = (0.66, −0.32, 0.49) to Γ. The least direct gap lies at Γ. Here k is in the reciprocal axes of the conventional cell."]}, "run_times": {"relaxation_and_ground_state": ["The learned potential PET-MAD, first guess at the structure, which DFT may not use (18 atoms): 15 s on 4 vCPUs (AMD EPYC).", "r²SCAN single point, 3 runs (18 atoms): from 7 s (32 k-points) to 19 s (196 k-points) on 4 vCPUs (AMD EPYC), summing to 41 s.", "r²SCAN relaxation (18 atoms, 48 k-points, 6 steps): 16 s on 4 vCPUs (AMD EPYC).", "r²SCAN single point with band energies, 3 runs (18 atoms, 48 k-points): from 13 s (bands at 21 k-points) to 17 s (bands at 36 k-points) on 4 vCPUs (AMD EPYC), summing to 45 s.", "r²SCAN+SOC single point with band energies (18 atoms, 32 k-points, bands at 10 k-points): 13 s on 16 vCPUs (AMD EPYC).", "Together these used 11 vCPU-minutes."]}}